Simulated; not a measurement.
{"formula": "ScVF6", "space_group": "Fm-3m", "property": "magnetic ground state among collinear orders", "method": {"name": "r²SCAN+U (U = 1 eV on V)", "program": "dft", "known_error": "On oxides and halides with a U in our tests, it told rightly whether a magnet has a net moment or is an antiferromagnet in 158 of 184, missed measured ordered moments by 0.3 μB on average, and gave an order to 10 of 11 that really have none. Its competing phases and elements may have used one too. Put on one zero, their energies agreed within 0.13 meV per atom in nine of ten, but about one magnetic run in fifty ended in another state."}, "notes": ["The moments are spins alone, and a site's is that within a sphere whose radius is about 0.4 of its atom's shortest bond.", "In our tests on five chlorides and bromides, the gap in r²SCAN with a U was up to 1.5 eV too narrow. We have tested no fluoride, whose gap may be several eV too narrow."], "caution": "Some of these results are doubtful; see the notes after them.", "structure": {"cell": {"a": 7.9}, "sites": [["Sc", "4a", 0, 0, 0], ["V", "4b", 0.5, 0.5, 0.5], ["F", "24e", 0.2547, 0, 0]], "relaxed_in": "r²SCAN+U (U = 1 eV on V)", "starting_structure": "a calculated one, made by putting other elements into a structure from the Materials Project or the Crystallography Open Database and relaxing it with the learned potential PET-OMat"}, "values": {"magnetic_order": "antiferromagnetic", "kind_of_order_is_decided_in_this_method": true, "net_moment_μB_per_formula_unit": 0.0, "site_moments_μB": {"V": [1.54, -1.54]}, "list_of_orders": [{"order": "the ground state's order (spins opposed in half of the V–V pairs at 5.59 Å)", "energy_meV_per_magnetic_atom": -0.5}, {"order": "spins opposed in 2/3 of the V–V pairs at 5.59 Å", "energy_meV_per_magnetic_atom": -0.5}, {"order": "parallel spins", "energy_meV_per_magnetic_atom": 0}, {"order": "no moments", "energy_meV_per_magnetic_atom": 2156}]}, "ground_state": {"method": "r²SCAN+U", "program": "dft", "energy_above_hull_meV_per_atom": 6}, "notes_on_the_results": {"notes": ["By their coarse meshes of k-points, the list's energies can be several meV off.", "The lowest orders that were compared lie within 1 meV per magnetic atom of each other, so in this method the crystal would order only below about 10 K, if at all, unless other pairs of spins couple more strongly.", "Spins are opposed in half of the V–V pairs at 5.59 Å and in all at 7.90 Å. The spins form alternating (111) layers, 4.6 Å apart.", "This is the lowest state found from four collinear starts. The list's distances and energies, per V, are from rougher runs with fewer k-points, on the structure relaxed from parallel spins. With the full k-points, and relaxed only where that promised a gain, this state lies 0.5 meV per V below parallel spins. Relaxing this order promised next to no gain, so its structure is the one to which the parallel start relaxed. In the list, the state at +2156 is a metal.", "The electrons with a U may settle in several states, and this is the lowest that a search found in this cell. The orbitals with a U have less symmetry than the starting structure, and the atoms were free to follow. A run that starts from free atoms' orbitals, with high parallel spins, ends instead in a metal. That lies 66 meV per atom above the lowest state that a search of the orbitals finds, with both on a starting guess that a learned potential had relaxed and DFT hadn't."]}}